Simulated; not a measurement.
{"formula": "BaIn2P2", "space_group": "P2/m", "property": "electric field gradients and quadrupole couplings", "method": {"name": "r²SCAN+rVV10", "program": "dft", "known_error": "In our tests on 74 crystals, 83 quadrupole couplings of various elements lay typically 10% from the measured ones, and within 25% four times in five, though small ones can be far off."}, "notes": ["The gradients are for atoms at rest. Vzz is the tensor's principal value of largest size. A coupling is the size of eQVzz/h, for the isotope's tabulated quadrupole moment Q (Stone, IAEA, INDC(NDS)-0833, 2021). A site's number counts its element's sites in the structure's order.", "Spin–orbit coupling is left out, which can move the gradients at and beside In. In our tests it moved some heavy elements' by next to nothing, and Bi's in Bi₂Se₃ by over half."], "caution": "Some of these results are doubtful; see the notes after them.", "structure": {"cell": {"a": 10.124, "b": 4.18, "c": 13.062, "beta": 96.04}, "sites": [["Ba", "1a", 0, 0, 0], ["Ba", "1g", 0.5, 0, 0.5], ["Ba", "2n", 0.182, 0.5, 0.2883], ["In", "2m", 0.119, 0, 0.5715], ["In", "2m", 0.3914, 0, 0.0594], ["In", "2n", 0.2043, 0.5, 0.8351], ["In", "2n", 0.4182, 0.5, 0.7253], ["P", "2m", 0.0608, 0, 0.7647], ["P", "2m", 0.4246, 0, 0.2612], ["P", "2n", 0.2332, 0.5, 0.0349], ["P", "2n", 0.2717, 0.5, 0.5423]], "relaxed_in": "r²SCAN+rVV10", "starting_structure": "a calculated one from the Open Quantum Materials Database"}, "values": {"sites": {"Ba1": {"Vzz_1e21_V_per_m2": -1.77, "asymmetry": 0.74, "isotope": "137Ba", "quadrupole_coupling_size_MHz": 10.1, "highest_NQR_line_MHz": 5.5}, "Ba2": {"Vzz_1e21_V_per_m2": 3.6, "asymmetry": 0.89, "isotope": "137Ba", "quadrupole_coupling_size_MHz": 20.6, "highest_NQR_line_MHz": 11.6}, "Ba3": {"Vzz_1e21_V_per_m2": -5.65, "asymmetry": 0.49, "isotope": "137Ba", "quadrupole_coupling_size_MHz": 32.2, "highest_NQR_line_MHz": 16.8}, "In1": {"Vzz_1e21_V_per_m2": -6.88, "asymmetry": 0.23, "Vzz_axis": "towards a neighbouring In", "isotope": "115In", "quadrupole_coupling_size_MHz": 128, "highest_NQR_line_MHz": 21.3}, "In2": {"Vzz_1e21_V_per_m2": -9.61, "asymmetry": 0.26, "Vzz_axis": "towards a neighbouring In", "isotope": "115In", "quadrupole_coupling_size_MHz": 179, "highest_NQR_line_MHz": 29.7}, "In3": {"Vzz_1e21_V_per_m2": -11.7, "asymmetry": 0.22, "Vzz_axis": "towards a neighbouring In", "isotope": "115In", "quadrupole_coupling_size_MHz": 218, "highest_NQR_line_MHz": 36.2}, "In4": {"Vzz_1e21_V_per_m2": -12.1, "asymmetry": 0.27, "Vzz_axis": "towards a neighbouring In", "isotope": "115In", "quadrupole_coupling_size_MHz": 226, "highest_NQR_line_MHz": 37.5}, "P1": {"Vzz_1e21_V_per_m2": -3.07, "asymmetry": 0.02}, "P2": {"Vzz_1e21_V_per_m2": 2.84, "asymmetry": 0.73}, "P3": {"Vzz_1e21_V_per_m2": -3.26, "asymmetry": 0.47}, "P4": {"Vzz_1e21_V_per_m2": -2.97, "asymmetry": 0.13}}}, "ground_state": {"method": "r²SCAN+rVV10", "program": "dft", "energy_above_hull_meV_per_atom": 0, "magnetic_order": "none"}, "notes_on_the_results": {"notes": ["By Löwdin's projections, In2's p orbital along the axis of Vzz holds 0.72 electrons, and the two across it 0.51 each on average; In3's p orbital along the axis of Vzz holds 0.73 electrons, and the two across it 0.53 each on average; In4's p orbital along the axis of Vzz holds 0.74 electrons, and the two across it 0.52 each on average. These counts move charge from anions to cations, so they compare only between sites with like neighbours, and to about 0.03 electron. In our tests such counts followed large changes of a gradient, but not always those of about 10%.", "Where the asymmetry is near 1, Vzz's sign and axis say little.", "The remaining notes are on the crystal's structure and ground state.", "At its size, the gap in r²SCAN+rVV10 is typically 20 to 40% too narrow, by our tests, and can be under half the real one."]}, "run_times": {"this_property": ["r²SCAN+rVV10 single point with electric field gradients (20 atoms, 72 k-points): 17 s on 16 vCPUs (AMD EPYC).", "r²SCAN+rVV10 single point (20 atoms, 72 k-points): 20 s on 16 vCPUs (AMD EPYC).", "Together these used 9.9 vCPU-minutes."]}}